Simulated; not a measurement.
{"formula": "NiSeO2", "space_group": "P1", "property": "orbital make-up of the electronic states", "method": {"name": "r²SCAN+U (U = 2.4 eV on Ni), with Löwdin's projections of the states", "program": "our DFT code", "known_error": "In our tests on eleven compounds of Cr to Ni, VASP's U, which acts on other orbitals than our DFT code's, gave the d states 1 to 9 points more of the valence edge, in one made the lowest empty state another band's, and moved the d states' centre up by up to 0.4 eV and the anion's p down by up to 0.6 in the five where those were compared, while another choice of orbitals often changes a share by 10 to 60% of itself."}, "notes": ["Our DFT code projects the states on free atoms' orbitals, made orthogonal by Löwdin's method, and our own script averages over energy, so counts and shares are approximate.", "A shell's centre is the mean energy of the middle 80% of its filled states, over all its element's atoms, and its marks are the means around their 10% and 90% points. Its count includes its share of the bonds, so a formally empty shell has one too.", "What a shell has below the lowest energy that is counted, as in the 2s bands of N, O and F, is left out, so its count can be short.", "Energies are from the valence-band top, and states are counted down to −12 eV. A shell may have gaps between its marks, so its centre is a mean and needn't be a level. Weight in a distant band can pull a mark far out, and the centre too.", "The U lowers the filled states of the shell that it acts on and raises the empty ones, so these figures depend on its size.", "The shares of the highest filled and the lowest empty state are means over any states that are degenerate with them. Those within 0.3 eV can differ, since a flatter band nearby can outweigh that state.", "The rest of the states lies in shells that aren't named, such as most elements' outer s, or in no orbital, as between the atoms. Most metals' empty p shells aren't projected on, so their neighbours' counts and shares take in part of that weight.", "These states are calculated without spin–orbit coupling, which would split Se 4p.", "The remaining notes are on the crystal's structure and ground state.", "In our tests on oxides of divalent Mn or Ni, the gap in r²SCAN with a U was mostly too narrow, by up to 1.8 eV.", "r²SCAN+U can choose the wrong magnetic order, or give one to a crystal that really has none."], "caution": "The crystal's structure or ground state is in some doubt; see the notes after the results.", "structure": {"cell": {"a": 3.551, "b": 5.458, "c": 7.013, "alpha": 82.56, "beta": 62.29, "gamma": 94.15}, "sites": [["Ni", "1a", 0, 0, 0], ["Ni", "1a", 0.5244, 0.3793, 0.4029], ["Se", "1a", 0.2404, 0.8917, 0.2679], ["Se", "1a", 0.8688, 0.4967, 0.859], ["O", "1a", 0.1924, 0.2857, 0.7199], ["O", "1a", 0.2106, 0.7567, 0.8008], ["O", "1a", 0.0571, 0.5617, 0.3913], ["O", "1a", 0.8372, 0.3341, 0.1015]], "relaxed_in": "r²SCAN+U (U = 2.4 eV on Ni)", "starting_structure": "a calculated one from the Alexandria database"}, "values": {"filled_shells": {"Ni 3d": {"electrons_per_atom": 8.2, "centre_eV": -3.85, "lower_mark_eV": -6.1, "upper_mark_eV": -2.0}, "Se 4p": {"electrons_per_atom": 3.0, "centre_eV": -3.95, "lower_mark_eV": -7.3, "upper_mark_eV": -0.5}, "O 2p": {"electrons_per_atom": 4.8, "centre_eV": -4.23, "lower_mark_eV": -7.2, "upper_mark_eV": -1.6}}, "shares_within_0.3_eV_of_the_valence_band_top_percent": {"Se 4p": 58, "O 2p": 21, "Ni 3d": 17, "the rest": 4}, "shares_within_0.3_eV_of_the_conduction_band_bottom_percent": {"Ni 3d": 75, "Se 4p": 15, "O 2p": 4, "the rest": 6}, "shares_of_the_highest_filled_state_percent": {"Se 4p": 61, "O 2p": 19, "Ni 3d": 17, "the rest": 4}, "shares_of_the_lowest_empty_state_percent": {"Ni 3d": 80, "Se 4p": 12, "O 2p": 3, "the rest": 5}}, "ground_state": {"method": "r²SCAN+U", "program": "our DFT code", "energy_above_hull_meV_per_atom": 266, "magnetic_order": "antiferromagnetic"}, "notes_on_the_results": {"notes": ["The remaining notes are on the crystal's structure and ground state.", "The crystal's relaxation moved far from the starting structure.", "Started from a learned potential's guess instead, DFT relaxes the crystal into another form, with space group P1 and 15.11 Å³ per atom, which is 7 meV per atom lower, and which the energy above the hull doesn't count.", "The electrons with a U may settle in several states, and this is the lowest that a search found in this cell."]}, "run_times": {"this_property": ["Our DFT code, r²SCAN+U single point with density of states (16 atoms, 80 k-points, 810-point k-mesh for the density of states, spin-polarised): 2.7 min on 16 vCPUs (AMD EPYC)."]}}